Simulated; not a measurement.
{"formula": "ScNiSn3", "space_group": "Cmmm", "property": "orbital make-up of the electronic states", "method": {"name": "r²SCAN, with Löwdin's projections of the states", "program": "our DFT code", "known_error": "In our tests on 61 crystals, our DFT code and VASP agreed within 0.05 eV on a centre and 1 point on a share nine times in ten, but another choice of orbitals often changes a share by 10 to 60% of itself, and typically moves a centre by 0.1 eV, or by 0.3 for an early metal's d and 0.7 for a metal's p."}, "notes": ["Our DFT code projects the states on free atoms' orbitals, made orthogonal by Löwdin's method, and our own script averages over energy, so counts and shares are approximate.", "A shell's centre is the mean energy of the middle 80% of its filled states, over all its element's atoms, and its marks are the means around their 10% and 90% points. Its count includes its share of the bonds, so a formally empty shell has one too.", "Energies are from the Fermi level, and states are counted down to −12 eV, or −17 for Sc 3d, Sn 5s and Sn 5p. A shell may have gaps between its marks, so its centre is a mean and needn't be a level. Weight in a distant band can pull a mark far out, and the centre too.", "Densities of states are of both spins, and are converged to about 5%, except beside narrow peaks and in dips. Those at the Fermi level are averaged over about 0.1 eV, so beside a steep edge they take in its tail.", "The rest of the states lies in shells that aren't named, such as most elements' outer s, or in no orbital, as between the atoms. Most metals' empty p shells aren't projected on, so their neighbours' counts and shares take in part of that weight.", "The d shell of Sc is wide enough to take in part of the neighbours' states, so its weight in the filled states and at the Fermi level can be too high.", "These states are calculated without spin–orbit coupling, which would split Sn 5p.", "The remaining notes are on the crystal's structure and ground state.", "r²SCAN puts grey tin, the reference for Sn, about 0.1 eV per atom too far below white tin, the metal (against the real difference in Mehl et al., arXiv:2010.07168). So a metal's formation energy can be about 0.1 eV too high for each Sn atom, as our fit to measured intermetallics also finds, with a wide scatter. That changes its energy above the hull only where elemental Sn is a competing phase."], "structure": {"cell": {"a": 4.405, "b": 23.422, "c": 4.303}, "sites": [["Sc", "4i", 0, 0.1668, 0], ["Ni", "4j", 0, 0.3873, 0.5], ["Sn", "4i", 0, 0.4391, 0], ["Sn", "4j", 0, 0.0618, 0.5], ["Sn", "4j", 0, 0.2856, 0.5]], "relaxed_in": "r²SCAN", "starting_structure": "a guess, made by putting other elements into another crystal's structure, and relaxing or resizing it with learned potentials"}, "values": {"filled_shells": {"Sc 3d": {"electrons_per_atom": 1.9, "centre_eV": -1.68, "lower_mark_eV": -5.4, "upper_mark_eV": -0.2}, "Ni 3d": {"electrons_per_atom": 9.0, "centre_eV": -2.4, "lower_mark_eV": -3.6, "upper_mark_eV": -1.3}, "Sn 5s": {"electrons_per_atom": 1.4, "centre_eV": -8.03, "lower_mark_eV": -10.5, "upper_mark_eV": -3.7}, "Sn 5p": {"electrons_per_atom": 2.9, "centre_eV": -3.53, "lower_mark_eV": -7.9, "upper_mark_eV": -1.1}}, "states_at_the_fermi_level_per_eV_per_atom": 0.32, "mean_states_per_eV_per_atom_in_ranges_from_the_fermi_level": {"−1.5 to 0 eV": 0.53, "−0.3 to 0 eV": 0.34, "0 to 0.3 eV": 0.28, "0 to 1.5 eV": 0.69}, "shares_at_the_fermi_level_percent": {"Sc 3d": 47, "Sn 5p": 29, "Ni 3d": 16, "Sn 5s": 4, "the rest": 4}, "states_at_the_fermi_level_per_eV_per_atom_of_its_element": {"Sc 3d": 0.74, "Ni 3d": 0.26, "Sn 5s": 0.023, "Sn 5p": 0.15}}, "ground_state": {"method": "r²SCAN", "program": "our DFT code", "energy_above_hull_meV_per_atom": 115, "magnetic_order": "none"}, "notes_on_the_results": {"notes": ["Within 1.5 eV of the Fermi level the density of states, per eV and atom and averaged over about 0.1 eV, is highest (1.53) at the upper end of that range. Within 1.5 eV of the Fermi level it is lowest (0.22) at +0.40 eV."]}, "run_times": {"this_property": ["Our DFT code, r²SCAN single point with density of states (10 atoms, 8×8×8 k-mesh, 15×15×15 k-mesh for the density of states): 48 s on 16 vCPUs (Intel Xeon)."]}}